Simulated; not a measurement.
{"formula": "SnGe3Te4", "space_group": "R3m", "property": "Seebeck coefficient against doping and temperature", "of": {"carriers": "electrons"}, "method": {"name": "Boltzmann equation at a constant relaxation time, on r²SCAN's bands with spin–orbit coupling and without rVV10", "program": "The DFT code and BoltzTraP2 26.3.1", "known_error": "In our tests on six undoped semimetals at 300 K, it had the wrong sign in four, and missed the measured coefficients by 9 to 177 μV/K. In later tests with the DFT code on ScAs and WSi₂, whose bands overlap by over 1 eV, it had the right signs, and missed their small coefficients by up to 7 μV/K. In our tests on 18 doped crystals with gaps under 1 eV in r²SCAN, it missed 76 measured coefficients by 24 μV/K in the median, and nine in ten by under 100."}, "notes": ["BoltzTraP2 interpolated the bands from 296 k-points that symmetry leaves distinct, and misses further points near the edges by about 5 meV.", "The undoped values hang on the gap, and the coefficient above all on the assumption that electrons and holes have the same relaxation time.", "Each mass is that of one parabolic band with as many electrons and the same conductivity or Seebeck coefficient. Those are of the electrons alone, and count the undoped crystal's own among them.", "The values without an axis are for grains of all orientations side by side.", "While one sign of carrier conducts, the coefficient depends on how the relaxation time changes with energy, and not on its length. The second set of values has scattering in proportion to the density of states, which in doped crystals missed measurements by more, nearly always falling short, and sometimes had the wrong sign.", "Doping only moves the Fermi level in the static crystal's bands, which is crude at 10²¹ per cm³. Phonon drag and polarons are left out, and whether the crystal can be so doped or so heated isn't calculated.", "The remaining notes are on the crystal's structure and ground state.", "The ground state's two gaps alone don't show whether spin–orbit coupling has inverted the bands."], "caution": "Some of these results are doubtful; see the notes after them.", "structure": {"cell": {"a": 8.494, "c": 11.069}, "sites": [["Sn", "3a", 0, 0, 0], ["Ge", "9b", 0.1666, 0.8334, 0.315], ["Te", "3a", 0, 0, 0.5189], ["Te", "9b", 0.1694, 0.8306, 0.8517]], "relaxed_in": "r²SCAN+rVV10", "starting_structure": "an ordered model of a disordered alloy, made by putting other elements into a structure from the Materials Project or the Crystallography Open Database and relaxing it with the learned potential PET-OMat"}, "values": {"net_doping_per_cm3": [1e+18, 1e+19, 1e+20, 1e+21], "seebeck_coefficient_microvolt_per_K": {"300 K": [-278, -197, -88, -56], "600 K": [-18, -236, -177, -109], "900 K": [29, -66, -245, -156]}, "seebeck_coefficient_with_scattering_by_density_of_states_microvolt_per_K": {"300 K": [61, -110, -17, -8], "600 K": [111, 57, -48, -15], "900 K": [76, 76, -17, -29]}, "seebeck_coefficient_by_axis_microvolt_per_K": {"a": {"300 K": [-254, -205, -100, -58], "600 K": [37, -227, -200, -116], "900 K": [81, -19, -263, -164]}, "c": {"300 K": [-296, -190, -77, -50], "600 K": [-89, -244, -154, -97], "900 K": [-62, -138, -222, -140]}}, "conductivity_over_relaxation_time_1e18_per_ohm_m_s": {"300 K": [0.14, 1.1, 8.2, 54], "600 K": [0.69, 1.1, 7.3, 53], "900 K": [2.3, 2.3, 6.7, 52]}, "conductivity_over_relaxation_time_by_axis_1e18_per_ohm_m_s": {"a": {"300 K": [0.09, 0.7, 5.8, 51], "600 K": [0.58, 0.78, 5.6, 51], "900 K": [2.2, 2.1, 5.6, 50]}, "c": {"300 K": [0.24, 1.9, 13, 59], "600 K": [0.91, 1.6, 11, 59], "900 K": [2.5, 2.7, 9.0, 58]}}, "undoped_seebeck_coefficient_microvolt_per_K": {"300 K": 54, "600 K": 25, "900 K": 40}, "undoped_seebeck_coefficient_with_scattering_by_density_of_states_microvolt_per_K": {"300 K": 197, "600 K": 108, "900 K": 75}, "undoped_seebeck_coefficient_by_axis_microvolt_per_K": {"a": {"300 K": 109, "600 K": 80, "900 K": 92}, "c": {"300 K": -7, "600 K": -49, "900 K": -52}}, "undoped_conductivity_over_relaxation_time_1e18_per_ohm_m_s": {"300 K": 0.095, "600 K": 0.7, "900 K": 2.3}, "undoped_conductivity_over_relaxation_time_by_axis_1e18_per_ohm_m_s": {"a": {"300 K": 0.075, "600 K": 0.61, "900 K": 2.2}, "c": {"300 K": 0.13, "600 K": 0.89, "900 K": 2.5}}, "undoped_carriers_of_each_sign_per_cm3": {"300 K": 2.4e+17, "600 K": 2.8e+18, "900 K": 1.3e+19}, "fermi_level_above_the_conduction_band_bottom_eV": {"300 K": [-0.04, 0.03, 0.14, 0.36], "600 K": [-0.1, -0.04, 0.11, 0.33], "900 K": [-0.12, -0.1, 0.05, 0.3]}, "conductivity_mass_in_electron_masses": {"300 K": [0.24, 0.26, 0.34, 0.53], "600 K": [0.32, 0.33, 0.39, 0.53], "900 K": [0.4, 0.41, 0.44, 0.54]}, "seebeck_mass_in_electron_masses": {"300 K": [0.41, 0.44, 0.67, 1.9], "600 K": [0.63, 0.65, 0.85, 2.0], "900 K": [1.0, 1.0, 1.2, 2.1]}, "highest_power_factor_over_relaxation_time_1e10_W_per_m_K2_s": {"300 K": 17, "600 K": 63, "900 K": 130}, "doping_at_that_power_factor_per_cm3": {"300 K": 1e+21, "600 K": 1e+21, "900 K": 1e+21}, "seebeck_coefficient_at_that_power_factor_microvolt_per_K": {"300 K": -56, "600 K": -109, "900 K": -156}, "with_a_coefficient_of_at_least_100_microvolt_per_K": {"highest_power_factor_over_relaxation_time_1e10_W_per_m_K2_s": {"300 K": 5.9}, "doping_at_that_power_factor_per_cm3": {"300 K": 7e+19}, "seebeck_coefficient_at_that_power_factor_microvolt_per_K": {"300 K": -101}}, "gap_of_these_bands_eV": 0.11}, "ground_state": {"method": "r²SCAN+rVV10", "program": "dft", "energy_above_hull_meV_per_atom": 38, "magnetic_order": "none"}, "notes_on_the_results": {"notes": ["The undoped crystal's own electrons and holes change the coefficient by 10 μV/K or more up to 10¹⁸ per cm³ at 300 K, up to 10¹⁹ at 600 K and up to 10²⁰ at 900 K, and the second set's often at heavier doping and lower temperature too. Those values, of which some even have their sign reversed, hang on the gap, and on giving electrons and holes the same relaxation time. r²SCAN usually makes a gap too narrow. HSE06 gives these bands a gap of 0.17 eV.", "The bands have a gap of 0.11 eV, against a gap of 0.11 eV without spin–orbit coupling. A narrow gap or an overlap can change much with the method, and these results with it.", "Within 0.3 eV of their bottom, the conduction bands have minima at the zone-boundary point k = (0, 0, 1.5) (one valley, shared by 2 bands) and at the zone-boundary point k = (0, 0, 1.5) (one valley, 0.06 eV higher). Here k is in the reciprocal axes of the conventional cell. Valleys with a barrier of under 15 meV between them count as one.", "The highest power factor is sought among the dopings of 10¹⁷ to 10²¹ per cm³ that give the coefficient the carriers' own sign, and leave the Fermi level within 0.5 eV of the gap. At 300, 600 and 900 K it is still rising at one of those limits. At 300 K its coefficient is under 100 μV/K in size, so the carriers' own conduction of heat would leave a poor thermoelectric.", "The remaining notes are on the crystal's structure and ground state.", "In r²SCAN+rVV10, a gap as narrow as this crystal's is often half the real one, or less."]}, "run_times": {"this_property": ["r²SCAN single point, 2 runs (8 atoms): 8 s (196 k-points) and 11 s (50 k-points) on 4 vCPUs.", "r²SCAN single point with band energies, 2 runs (8 atoms, 108 k-points): 21 s (bands at 28 k-points) and 23 s (bands at 69 k-points) on 4 vCPUs (Intel Xeon).", "r²SCAN+SOC single point with band energies (8 atoms, 108 k-points, bands at 28 k-points): 70 s on 4 vCPUs (Intel Xeon 6975P-C).", "r²SCAN+SOC single point with band energies, 3 runs (8 atoms, 108 k-points): from 15 s (bands at 18 k-points) to 64 s (bands at 156 k-points) on 16 vCPUs (AMD EPYC), summing to 2.0 min.", "BoltzTraP2, band interpolation and Boltzmann transport (8 atoms, 24 bands, 296 irreducible k-points): 17 s on 4 vCPUs (AMD EPYC).", "BoltzTraP2, band interpolation and search for valleys (8 atoms, 24 bands, 296 irreducible k-points): 12 s on 4 vCPUs (AMD EPYC).", "Together these used 44 vCPU-minutes."]}}